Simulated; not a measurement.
{"formula": "Dy2B4O9", "space_group": "P-1", "property": "refractive index and optical absorption", "method": {"name": "r²SCAN by independent particles, moved to HSE06's gap, without excitons, local fields, phonons or spin–orbit coupling", "program": "our DFT code"}, "notes": ["The 4f electrons of Dy are held in the core, so every transition from or to them is missing, and the real crystal can absorb light below these onsets.", "The onsets share the error of HSE06's gap. In our tests on 19 crystals other than halides to which it gave over 6 eV, HSE06 missed the measured gap, mostly an edge of absorption, by 0.65 eV on average, and was usually too narrow.", "Coordinates of k are in the reciprocal axes of the conventional cell.", "The remaining notes are on the crystal's structure and ground state.", "The measured crystal that matches it was made under high pressure, and may be only metastable at normal pressure.", "Dy is calculated as trivalent, with its 4f electrons held in the core, so their moment and levels are left out. Its PAW file is pslibrary's, regenerated with an added f projector that was set by agreement with VASP.", "The gap in r²SCAN is usually too narrow, but the 4f levels that are left out, above all Pr's and Tb's, can really lie inside a wide gap, and make the real one narrower still."], "structure": {"cell": {"a": 6.132, "b": 6.394, "c": 7.46, "alpha": 102.54, "beta": 97.26, "gamma": 102.51}, "sites": [["Dy", "2i", 0.0489, 0.0912, 0.2862], ["Dy", "2i", 0.387, 0.6764, 0.3586], ["B", "2i", 0.1251, 0.3562, 0.6506], ["B", "2i", 0.1611, 0.6819, 0.9264], ["B", "2i", 0.2318, 0.334, 0.9808], ["B", "2i", 0.4957, 0.1464, 0.1909], ["O", "2i", 0.0046, 0.79, 0.0205], ["O", "2i", 0.0373, 0.5368, 0.7479], ["O", "2i", 0.0805, 0.8183, 0.4458], ["O", "2i", 0.2635, 0.2628, 0.7887], ["O", "2i", 0.275, 0.5722, 0.0402], ["O", "2i", 0.2798, 0.4066, 0.5235], ["O", "2i", 0.3114, 0.8688, 0.8782], ["O", "2i", 0.3623, 0.2838, 0.1439], ["O", "2i", 0.4315, 0.045, 0.3254]], "relaxed_in": "r²SCAN", "starting_structure": "a measured one from the Crystallography Open Database"}, "values": {"refractive_index_at_long_wavelengths": 1.8, "electronic_permittivity": 3.23, "refractive_index_at_589_nm": 1.81, "refractive_index_at_589_nm_by_polarisation": {"at 49° from b": 1.79, "at 23° from a": 1.82, "at 19° from c": 1.83}, "birefringence_at_long_wavelengths": 0.033, "birefringence_at_589_nm": 0.033, "abbe_number": 76, "onset_of_direct_absorption_at_1_per_μm_eV": 7.63, "onset_above_band_gap_eV": 0.11, "onset_of_direct_absorption_at_10_per_μm_eV": 8.39, "direct_absorption_at_589_nm_per_μm": 0, "efficiency_of_an_ideal_solar_cell_0.5_μm_thick_by_direct_absorption_percent": 0.0}, "ground_state": {"method": "r²SCAN", "program": "our DFT code", "energy_above_hull_meV_per_atom": 17, "magnetic_order_without_4f_moments": "none"}, "notes_on_the_results": {"notes": ["Every transition is moved up by 1.19 eV, which makes the least direct gap 7.60 eV, as in HSE06. The band gap in HSE06 is 7.52 eV, and without phonons nothing is absorbed between the two.", "The transition across r²SCAN's least direct gap, at a point near k = (−0.43, 0.53, 0.17), is weak: its Kane energy 2|p|²/m is 0.03 eV, as a mean over polarisations. The first transition at that point whose mean Kane energy is 1 eV or more lies 1.59 eV higher.", "Some polarisation reaches 1 per μm at 7.60 eV, and at 7.91 eV all of them do, a spread of 0.31 eV. The first polarisation lies at 23° from c and the last at 25° from c, 47° apart.", "Up to 15 eV, the mean ε₂, smoothed, has a peak of 4.7 at 10.6 eV."], "on_the_method": {"known_error": "We have no test with 4f electrons held in the core, and in our tests on 54 other crystals with direct gaps over 1.2 eV, it missed the refractive index measured below the gap by 3% on average."}}, "run_times": {"this_property": ["Our DFT code, HSE06 single point with band energies (30 atoms, 18 k-points, bands at 11 k-points): 3.3 min on 16 vCPUs (AMD EPYC).", "Our DFT code, r²SCAN single point with independent-particle optics, 2 runs (30 atoms, 72 k-points): 25 s (1 k-point for the optics, 71 empty bands) and 4.4 min (94 empty bands) on 16 vCPUs (AMD EPYC).", "Together these used 2.2 vCPU-hours."]}}